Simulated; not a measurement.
{"step": "SiH4* + Cl* → SiH3* + HCl*", "covered_by": "Cl*, 10 in the cell, or 8.1 a nm²", "face": "tetragonal MoSi₂(112)", "about": "Part of a network of reactions for the thermal atomic layer deposition of MoSi2 on itself. The slab was cut from the crystal at rev-vdW-DF2's lattice (a = 3.215, c = 7.867 Å), and is 8.3 Å thick, with its lowest 57% of atoms held and Si outermost. In rev-vdW-DF2 it had the lowest surface energy of 19 endings of 9 low-index faces that aren't polar, each in its smallest cell, at chemical potentials midway between those of the film's equilibria with its two neighbouring solids. In rev-vdW-DF2's tests of this slab with Cl, CO and an adatom, a finer k-mesh than the energies' moved an energy of adsorption by up to 0.02 eV (1.8%), a wider cell (where the site was the same) by 0.03 eV (2.3%), and more held layers by 0.09 eV (7.4%), where the percentages are of those energies' mean size. Its outer atoms shift off their symmetric places, in patterns that lie within 0.02 eV a cell of one another. The film is taken to be this form of the crystal, though it may grow in another, or be amorphous.", "method": "Plane-wave PAW DFT in our DFT code. rev-vdW-DF2 made the structures and vibrations, from starts that learned potentials proposed, and r²SCAN+rVV10, optB88-vdW and RPBE are single points on those structures. optB88-vdW is close kin to rev-vdW-DF2, so their agreement shows little. RPBE has no dispersion, so it binds large fragments too weakly, to the slab and to each other. A star marks what is adsorbed. Energies are electronic, with no zero-point energy unless they say so. PET-MAD ran with D3 dispersion. The slab is Mo24Si60, with its lowest 48 atoms held, in a cell of 1.24 nm² by 27.5 Å, with a dipole correction. Its k-mesh is 2×2 shifted for structures and 3×3 for energies, which are extrapolated from a Gaussian smearing of 0.2 eV. Each energy had a search for lower electronic states. rev-vdW-DF2's also tested for a magnet, and the other methods have spin only where it found one. In a bond or a structure the slab's atoms are marked (s) and the layer's (l), and z is from the slab's highest atom under the layer alone. Atoms count as bonded within 1.22 times the sum of their covalent radii plus 0.1 Å, and hollows of different stacking aren't told apart. Wavenumbers are with the slab held still, so by the reduced mass the stretch of a bond to one of its atoms is too low, by up to about half where that atom is much the lighter. The layer is held still too, so the stretch of a heavy atom's bond to one of its light atoms can be several times too low. The layer's copies are spectators, and whatever the equation names is added to them. Every structure has that same count, which stay whole on the slab but are arranged anew, and its energy is taken against the layer alone, as its own search arranged it, which needn't be the lowest way. What is added can squeeze the spectators into the rest of a small cell, which can cost more than on a wide face at this coverage. Only a metal atom that is added, bare or in a complex, may bond to spectators, and not if one of its ligands is their like. Any other bond to one counts as another species, and so as another step. Whether such a layer would form, or last at a process's temperature, isn't tested here. Each reactant and product is at its lowest found, in a cell of its own with the whole layer. But SiH4* was sought by landing the free molecule, so a lower form may lie behind a barrier. A path may pass through such a form, and the values still count from the given one.", "the_layer_alone_in_rev-vdW-DF2": {"copies_by_their_bonds": {"Cl to 1 Si": 7, "Cl to 1 Mo and 1 Si": 3}, "it_rebuilds_the_face": "It moves atoms of the slab by up to about 1.3 Å."}, "search": "The learned potential PET-MAD began 18 scans and 40 guesses with the bonds half made, tried tops in 112 further arrangements of the spectators, and refined the lowest. DFT tried 3 of its lowest paths, and a lower one may exist. Moves between sites, of the spectators too, are taken to be faster than the step.", "known_errors": ["Against 15 barriers of small molecules on Ru, Rh, Ir and NiAl, derived from measurements (three are those of functionals that match molecular beams, one of them RPBE), the mean absolute error was 0.41 eV (46% of the mean size) in rev-vdW-DF2, 0.50 (55%) in r²SCAN+rVV10, 0.35 (39%) in optB88-vdW and 0.16 (18%) in RPBE. On average rev-vdW-DF2 put the 7 from the gas 0.56 eV (77%) too low, the 5 splittings on the surface 0.29 eV (31%) too low and the 3 recombinations 0.28 eV (22%) too high. In rev-vdW-DF2, 29 differences between them of over 0.2 eV (0.87 on average) were 58% off, and 86% had the right sign. So rev-vdW-DF2 missed our pass mark (0.2 eV and 25%, with differences under 50% off and 85% right in sign). RPBE met it. Trends between faces are barely tested. No measured case had a halogen, a precursor or a large ligand, or was on Mo or a silicide.", "That check is of clean faces. Among spectators only two values were checked, water's binding among O on Ru and CO's barrier to burning among O on Rh (with 0.44 of a layer, against the measured 0.5), and the mean absolute error was 0.18 eV (20% of the mean size) in rev-vdW-DF2, 0.33 (37%) in r²SCAN+rVV10, 0.18 (21%) in optB88-vdW and 0.27 (30%) in RPBE. These are too few for a pass.", "A lower arrangement may exist. A fragment that is no step's reactant has seldom had such a start.", "Of 161 random states and tops on covered faces, a search twice as long from another seed found one lower by over 0.1 eV for 29 (18%), by 1.12 eV at most, and only a higher one for 25. It found one for 1 of the 2 that had none.", "In 14 random cases with no spin in the narrower cells, VASP's r²SCAN+rVV10 gave the saddles' heights over their two ends within 0.008 eV of this program's on average (1.0% of their mean size), and 0.04 eV at worst."], "outcome": "The top is a saddle that was converged on DFT's forces, with a negative curvature along its mode. DFT relaxations from its two sides gave the structures before and after it. Those could stop at 0.05 eV/Å, so either may be a shelf and no true minimum.", "top_above_the_reactants_eV": {"covered": {"rev-vdW-DF2": 1.9, "r²SCAN+rVV10": 2.12, "optB88-vdW": 2.15, "RPBE": 2.32, "range": "0.42 eV, 20% of their mean size (0.25 eV without RPBE)"}, "clean": {"rev-vdW-DF2": 1.46, "r²SCAN+rVV10": 1.52, "optB88-vdW": 1.56, "RPBE": 1.65}}, "top_above_the_products_eV": {"covered": {"rev-vdW-DF2": 1.39, "r²SCAN+rVV10": 1.49, "optB88-vdW": 1.5, "RPBE": 1.99, "range": "0.60 eV, 38% of their mean size (0.11 eV without RPBE)"}, "clean": {"rev-vdW-DF2": 0.78, "r²SCAN+rVV10": 0.83, "optB88-vdW": 0.83, "RPBE": 1.0}}, "reaction_energy_eV": {"covered": {"rev-vdW-DF2": 0.52, "r²SCAN+rVV10": 0.63, "optB88-vdW": 0.65, "RPBE": 0.33, "range": "0.32 eV, 60% of their mean size (0.13 eV without RPBE)", "signs": "agree"}, "clean": {"rev-vdW-DF2": 0.67, "r²SCAN+rVV10": 0.69, "optB88-vdW": 0.73, "RPBE": 0.65}}, "rise_of_the_top_from_the_clean_face_eV": {"rev-vdW-DF2": 1.66, "r²SCAN+rVV10": 1.85, "optB88-vdW": 1.82, "RPBE": 2.56, "range": "0.90 eV, 46% of their mean size (0.19 eV without RPBE)", "signs": "agree"}, "rates": {"about": "By transition-state theory, at kT/h over the highest in free energy of the top and the two sides, with no tunnelling, diffusion or count of equivalent paths. Where two fragments meet, a constant is per site, and is to be multiplied by both coverages. The adsorbate's atoms vibrate harmonically on a rigid slab, with imaginary modes and those under 50 cm⁻¹ raised to that, which understates the entropy of what is loosely bound. They leave out the layer's own vibrations and the entropy of its arrangements.", "°C": [200, 300, 400], "forward": {"rev-vdW-DF2_zero_point_change_to_the_top_eV": -0.09, "rev-vdW-DF2_prefactor_over_the_top_at_300_°C_per_s": "5.6e+11", "log10_rate_constant_per_s": {"rev-vdW-DF2": [-7.6, -4.2, -1.8], "r²SCAN+rVV10": [-9.9, -6.1, -3.5], "optB88-vdW": [-10.2, -6.4, -3.7], "RPBE": [-12.0, -7.9, -4.9], "range": [4.4, 3.7, 3.1], "range_without_RPBE": [2.6, 2.2, 1.9]}}, "backward": {"rev-vdW-DF2_zero_point_change_to_the_top_eV": -0.07, "rev-vdW-DF2_prefactor_over_the_top_at_300_°C_per_s": "4.8e+11", "log10_rate_constant_per_s": {"rev-vdW-DF2": [-2.4, 0.1, 1.8], "r²SCAN+rVV10": [-3.5, -0.8, 1.0], "optB88-vdW": [-3.7, -1.0, 0.9], "RPBE": [-8.8, -5.2, -2.7], "range": [6.4, 5.3, 4.5], "range_without_RPBE": [1.3, 1.1, 0.9]}}}, "in_rev-vdW-DF2": {"apart": {"SiH4*": "it lies clear of the slab", "Cl*": "Cl to 1 Si", "HCl*": "it lies clear of the slab", "SiH3*": "Si to 1 Mo and 1 Si; H to 1 Si"}, "along_the_path": {"before": {"eV_against_the_top_on_the_structures_mesh": -0.9, "parting_Si1–H2_Å": 1.53, "forming_H2–Cl6_Å": 3.14, "bonded": "Cl to 1 Si"}, "top": {"eV_against_the_top_on_the_structures_mesh": 0.0, "parting_Si1–H2_Å": 1.82, "forming_H2–Cl6_Å": 1.63, "bonded": "Si to 1 Si; Cl to 1 Si"}, "after": {"eV_against_the_top_on_the_structures_mesh": -1.03, "parting_Si1–H2_Å": 3.61, "forming_H2–Cl6_Å": 1.29, "bonded": "Si to 1 Si"}}, "at_the_top": {"bonds_to_the_slab_Å": {"Si1–Si(s)": [2.63], "Cl6–Si(s)": [2.47]}, "own_bonds_Å": {"Si1–H2": 1.82, "Si1–H3": 1.48, "Si1–H4": 1.49, "Si1–H5": 1.48, "H2–Cl6": 1.63}, "bader_charge_e": -0.19, "bader_charges_e": {"Si1": 2.15, "H2": -0.04, "H3": -0.62, "H4": -0.61, "H5": -0.63, "Cl6": -0.45}, "work_function_eV": {"the_layer_alone": 5.7, "with_it": 5.41}, "wavenumbers_cm-1": "801i 104 118 141 152 192 214 244 475 498 701 811 888 908 1054 2186 2210 2230", "to_the_nearest_spectators_Å": ["H3–Cl(l) 2.56", "Cl6–Cl(l) 3.22", "Cl6–Cl(l) 3.25"], "structure_Å": "Si1 0.00 0.00 1.91; H2 -1.55 0.28 0.99; H3 1.45 0.13 1.62; H4 -0.44 1.11 2.79; H5 -0.33 -1.32 2.51; Cl6 -3.09 0.63 1.38; Si(s) -0.40 0.07 -0.69; Si(s) -3.12 0.92 -1.07; Cl(l) 3.58 -0.20 0.24; Cl(l) -4.48 -2.27 1.33; Cl(l) -4.22 3.68 1.39"}}, "notes_on_the_results": {"doubts": ["SiH4*, with the layer, moves an atom of the slab by about 1.35 Å, so it doesn't simply lie on the face as that was cut.", "Cl*, with the layer, moves an atom of the slab by about 1.34 Å, so it doesn't simply lie on the face as that was cut.", "HCl*, with the layer, moves an atom of the slab by about 1.78 Å, so it doesn't simply lie on the face as that was cut.", "SiH3*, with the layer, moves an atom of the slab by about 1.77 Å, so it doesn't simply lie on the face as that was cut.", "The top, with the layer, moves an atom of the slab by about 1.4 Å, so it doesn't simply lie on the face as that was cut."]}, "run_times": ["a search for a fragment's layers with the learned potential PET-MAD (102 atoms): 1,778 s on 16 vCPUs (AMD EPYC).", "anneals by molecular dynamics, and relaxations with a learned potential, and not DFT (94 atoms): 93 s on one shared H100.", "relaxations with a learned potential, and not DFT (94 atoms): 1 s on one shared H100.", "rev-vdW-DF2 relaxation of a slab in our DFT code, 5 runs (94 atoms): 45 to 62 s each on 16 vCPUs (AMD EPYC).", "rev-vdW-DF2 single point on a slab in our DFT code, with a search for lower electronic states, 4 runs (94 to 100 atoms): 84 to 533 s each on 16 vCPUs (AMD EPYC, Intel Xeon).", "a search for a fragment's poses with the learned potential PET-MAD (89 atoms): 135 s on 16 vCPUs (AMD EPYC).", "a search for a step's saddles with the learned potential PET-MAD, 2 runs (90 to 100 atoms): 2,257 to 3,323 s each on 16 vCPUs (AMD EPYC, Intel Xeon).", "a search for a fragment's poses among spectators with the learned potential PET-MAD (99 atoms): 865 s on 16 vCPUs (Intel Xeon).", "rev-vdW-DF2 search for a saddle and its ends in our DFT code, with the learned potential PET-MAD choosing the steps (100 atoms): 3,012 s on 16 vCPUs (Intel Xeon).", "r²SCAN+rVV10 single point on a slab in our DFT code, with a search for lower electronic states, 2 runs (94 to 100 atoms): 155 to 399 s each on 16 vCPUs (Intel Xeon).", "optB88-vdW single point on a slab in our DFT code, with a search for lower electronic states, 2 runs (94 to 100 atoms): 60 to 88 s each on 16 vCPUs (Intel Xeon).", "RPBE single point on a slab in our DFT code, with a search for lower electronic states, 2 runs (94 to 100 atoms): 41 to 121 s each on 16 vCPUs (AMD EPYC, Intel Xeon).", "rev-vdW-DF2 force constants of an adsorbate by finite differences in our DFT code (100 atoms): 1,262 s on 16 vCPUs (Intel Xeon)."]}